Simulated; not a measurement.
{"formula": "CuMg14NiO16", "space_group": "Pmmm", "property": "relaxed structure and formation energy", "method": {"name": "r²SCAN+U (U = 3 eV on Cu and 2.4 eV on Ni)", "program": "dft", "known_error": "On oxides, oxysalts and halides of mono- and divalent Cu in our tests, each left out of the fit of its elements' energies, it missed measured formation enthalpies by 0.02 eV per atom on average. Its competing phases and elements may have used any of our builds. Put on one zero, their energies agreed within 0.13 meV per atom in nine of ten, but about one magnetic run in fifty ended in another state."}, "notes": ["A learned potential took the relaxation's first steps, and DFT finished it. No distortion of lower symmetry was looked for, except any that an order of spins or orbitals brings, so the crystal may be unstable against one.", "The hull is built from a list of measured and predicted phases of these elements, in the same method. Most of those were relaxed by a learned potential and then loosely by DFT, which in a few left the potential's cell as it was.", "The energies of the metals with a U, and of O₂, F₂ and Cl₂, each have a shift that is fitted to measured formation enthalpies.", "A label such as Mg1 counts that element's sites, in the structure's order.", "The formation energy is relative to Cu's fitted energy, hcp Mg, Ni's fitted energy and O₂'s fitted energy.", "The relaxed crystal is itself among the listed phases, one from the Materials Project.", "In our tests on ten oxides and oxychlorides of divalent Cu, the gap in r²SCAN with a U missed measured ones by 0.4 eV on average, and was from 1.0 too narrow to 0.4 too wide.", "r²SCAN+U can choose the wrong magnetic order, or give one to a crystal that really has none.", "Where Cu is beyond divalent, the gap and the moments can be false: r²SCAN with a U gave both to LaCuO₃, whose films are paramagnetic metals (Wang et al., arXiv:2504.07369, 2025)."], "caution": "Some of these results are doubtful; see the notes after them.", "structure": {"cell": {"a": 4.205, "b": 8.348, "c": 8.471}, "sites": [["Cu", "1a", 0, 0, 0], ["Mg", "1e", 0, 0.5, 0], ["Mg", "1g", 0, 0.5, 0.5], ["Mg", "2o", 0.5, 0.2469, 0], ["Mg", "2p", 0.5, 0.2486, 0.5], ["Mg", "2s", 0.5, 0, 0.2517], ["Mg", "2t", 0.5, 0.5, 0.25], ["Mg", "4u", 0, 0.2471, 0.252], ["Ni", "1c", 0, 0, 0.5], ["O", "1b", 0.5, 0, 0], ["O", "1d", 0.5, 0, 0.5], ["O", "1f", 0.5, 0.5, 0], ["O", "1h", 0.5, 0.5, 0.5], ["O", "2m", 0, 0.2435, 0], ["O", "2n", 0, 0.2535, 0.5], ["O", "2q", 0, 0, 0.2589], ["O", "2r", 0, 0.5, 0.2474], ["O", "4v", 0.5, 0.2496, 0.2495]], "relaxed_in": "r²SCAN+U (U = 3 eV on Cu and 2.4 eV on Ni)", "before_relaxation": {"source": "a calculated one from the Materials Project", "space_group": "Pmmm", "cell": {"a": 4.241, "b": 8.494, "c": 8.53}, "sites": [["Cu", "1a", 0, 0, 0], ["Mg", "1e", 0, 0.5, 0], ["Mg", "1g", 0, 0.5, 0.5], ["Mg", "2o", 0.5, 0.2483, 0], ["Mg", "2p", 0.5, 0.2487, 0.5], ["Mg", "2s", 0.5, 0, 0.2514], ["Mg", "2t", 0.5, 0.5, 0.25], ["Mg", "4u", 0, 0.248, 0.2507], ["Ni", "1c", 0, 0, 0.5], ["O", "1b", 0.5, 0, 0], ["O", "1d", 0.5, 0, 0.5], ["O", "1f", 0.5, 0.5, 0], ["O", "1h", 0.5, 0.5, 0.5], ["O", "2m", 0, 0.2501, 0], ["O", "2n", 0, 0.2518, 0.5], ["O", "2q", 0, 0, 0.2585], ["O", "2r", 0, 0.5, 0.2493], ["O", "4v", 0.5, 0.2491, 0.2496]]}}, "values": {"formation_energy_eV_per_atom": -2.785, "energy_above_hull_meV_per_atom": 12, "band_gap_eV": 1.06, "density_g_per_cm3": 4.01, "volume_Å3_per_atom": 9.29, "magnetic_order": "antiferromagnetic", "kind_of_order_is_decided_in_this_method": true, "net_moment_μB_per_formula_unit": 0.0, "dimensions_of_bonding": 3, "is_polar": false, "nearest_neighbours_Å": {"Cu–O": 2.03, "Ni–O": 2.04, "Mg–O": 2.06}, "neighbours": {"Cu": "6 O (2 at 2.03, 2 at 2.10 and 2 at 2.19 Å) [CuO₆ octahedron]", "Mg1, Mg2, Mg3, Mg4, Mg5, Mg6 and Mg7": "6 O at 2.06 to 2.14 Å [MgO₆ octahedron]", "Ni": "6 O (2 at 2.04, 2 at 2.10 and 2 at 2.12 Å) [NiO₆ octahedron]", "O1": "4 Mg (2 at 2.06 and 2 at 2.13 Å) and 2 Cu at 2.10 Å", "O2": "4 Mg (2 at 2.08 and 2 at 2.10 Å) and 2 Ni at 2.10 Å", "O3, O4, O8 and O9": "6 Mg at 2.08 to 2.14 Å", "O5": "1 Cu at 2.03 Å and 5 Mg (2 at 2.10, 2 at 2.13 and 1 at 2.14 Å)", "O6": "5 Mg (1 at 2.06 and 4 at 2.10 Å) and 1 Ni at 2.12 Å", "O7": "1 Ni at 2.04 Å, 4 Mg (2 at 2.06 and 2 at 2.10 Å) and 1 Cu at 2.19 Å"}, "shortest_distances_of_other_pairs_Å": {"Cu–Mg": 2.94, "Mg–Ni": 2.94, "Mg–Mg": 2.95}, "lowest_mixture_of_other_formulas": [{"formula": "MgO", "space_group": "Fm-3m", "share_of_atoms": 0.688, "formation_energy_eV_per_atom": -3.047, "structure_is_from": "the Materials Project"}, {"formula": "Mg3NiO4", "space_group": "Pm-3m", "share_of_atoms": 0.25, "formation_energy_eV_per_atom": -2.607, "structure_is_from": "the Materials Project"}, {"formula": "CuO", "space_group": "C2/c", "share_of_atoms": 0.062, "formation_energy_eV_per_atom": -0.813, "structure_is_from": "the Materials Project"}], "energy_above_that_mixture_meV_per_atom": 12}, "notes_on_the_results": {"notes": ["Through its 6 O, Cu shares edges with 12 Mg, and corners with 2 Cu (Cu–O–Cu 180°), 2 Mg and 2 Ni. Through its 6 O, each Mg shares edges with 0 to 2 Cu, 8 to 12 Mg and 0 to 2 Ni, and corners with 0 to 2 Cu, 4 to 6 Mg (Mg–O–Mg 177 to 180°) and 0 to 2 Ni. Through its 6 O, Ni shares edges with 12 Mg, and corners with 2 Cu, 2 Mg and 2 Ni (Ni–O–Ni 180°).", "No other structure of this formula was found to lie lower.", "Occupations of the d shells' natural orbitals, out of 1 for each spin, with U = 3 eV on Cu and 2.4 eV on Ni: Cu, majority 1.00 × 3, 0.99 × 2 and minority 1.00 × 3, 0.99, 0.34; Ni, majority 1.00 × 4, 0.99 and minority 1.00 × 3, 0.18, 0.15.", "The electrons with a U may settle in several states, and this is the lowest that a search found in this cell.", "Whether the band gap is direct is left open, since the calculated cell, of 64 atoms, is nearly 32 copies of a smaller one, whose bands it folds together."]}, "run_times": {"relaxation_and_ground_state": ["The learned potential PET-OMat, first guess at the structure, which DFT may not use (32 atoms): 10 s on 4 vCPUs (AMD EPYC).", "r²SCAN+U single point, 3 runs (32 atoms): from 14 s (72 k-points, light settings) to 24 s (32 k-points, spin-polarised) on 4 vCPUs (AMD EPYC), summing to 58 s.", "r²SCAN+U single point, 21 runs (spin-polarised): from 10 s (32 atoms, 72 k-points, light settings) to 67 s (64 atoms, 96 k-points) on 16 vCPUs, summing to 7.8 min.", "r²SCAN+U search for the lowest filling of the orbitals, 2 runs (spin-polarised, light settings): 25 s (64 atoms, 4 k-points) and 97 s (32 atoms, 8 k-points) on 4 vCPUs (AMD EPYC).", "r²SCAN+U relaxation, 2 runs (spin-polarised, 7 steps): 32 s (64 atoms, 3×3×3 k-mesh) and 53 s (32 atoms, 160 k-points) on 16 vCPUs (AMD EPYC).", "r²SCAN+U single point with band energies, 2 runs (64 atoms, 96 k-points, spin-polarised): 46 s (bands at 19 k-points) and 91 s (bands at 43 k-points) on 16 vCPUs (AMD EPYC).", "Together these used 3.3 vCPU-hours."]}}